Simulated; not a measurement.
{"formula": "SrPt2CuGa", "space_group": "I-4m2", "property": "orbital make-up of the electronic states", "method": {"name": "r²SCAN, with Löwdin's projections of the states", "program": "our DFT code", "known_error": "In our tests on 61 crystals, our DFT code and VASP agreed within 0.05 eV on a centre and 1 point on a share nine times in ten, but another choice of orbitals often changes a share by 10 to 60% of itself, and typically moves a centre by 0.1 eV, or by 0.3 for an early metal's d and 0.7 for a metal's p."}, "notes": ["Our DFT code projects the states on free atoms' orbitals, made orthogonal by Löwdin's method, and our own script averages over energy, so counts and shares are approximate.", "A shell's centre is the mean energy of the middle 80% of its filled states, over all its element's atoms, and its marks are the means around their 10% and 90% points. Its count includes its share of the bonds, so a formally empty shell has one too.", "Energies are from the Fermi level, and states are counted down to −12 eV, or −17 for Ga 4s and Ga 4p. A shell may have gaps between its marks, so its centre is a mean and needn't be a level. Weight in a distant band can pull a mark far out, and the centre too.", "Densities of states are of both spins, and are converged to about 5%, except beside narrow peaks and in dips. Those at the Fermi level are averaged over about 0.1 eV, so beside a steep edge they take in its tail.", "The rest of the states lies in shells that aren't named, such as most elements' outer s, or in no orbital, as between the atoms. Most metals' empty p shells aren't projected on, so their neighbours' counts and shares take in part of that weight.", "The empty d shell of Sr is projected on for the shares, and not for the counts.", "The d shell of Sr is wide enough to take in part of the neighbours' states, so its weight at the Fermi level can be too high.", "These states are calculated without spin–orbit coupling, which would split Pt 5d."], "structure": {"cell": {"a": 4.212, "c": 10.918}, "sites": [["Sr", "2a", 0, 0, 0], ["Pt", "4e", 0, 0, 0.3796], ["Cu", "2c", 0, 0.5, 0.25], ["Ga", "2d", 0, 0.5, 0.75]], "relaxed_in": "r²SCAN", "starting_structure": "a calculated one from the Alexandria database"}, "values": {"filled_shells": {"Pt 5d": {"electrons_per_atom": 9.2, "centre_eV": -3.31, "lower_mark_eV": -4.7, "upper_mark_eV": -1.4}, "Cu 3d": {"electrons_per_atom": 9.8, "centre_eV": -2.47, "lower_mark_eV": -4.0, "upper_mark_eV": -1.2}, "Ga 4s": {"electrons_per_atom": 1.4, "centre_eV": -6.59, "lower_mark_eV": -8.5, "upper_mark_eV": -1.2}, "Ga 4p": {"electrons_per_atom": 2.2, "centre_eV": -3.7, "lower_mark_eV": -5.8, "upper_mark_eV": -0.5}}, "states_at_the_fermi_level_per_eV_per_atom": 0.4, "mean_states_per_eV_per_atom_in_ranges_from_the_fermi_level": {"−1.5 to 0 eV": 0.7, "−0.3 to 0 eV": 0.39, "0 to 0.3 eV": 0.4, "0 to 1.5 eV": 0.42}, "shares_at_the_fermi_level_percent": {"Pt 5d": 30, "Ga 4p": 24, "Sr 4d": 17, "Cu 3d": 6, "Ga 4s": 4, "the rest": 19}, "states_at_the_fermi_level_per_eV_per_atom_of_its_element": {"Sr 4d": 0.33, "Pt 5d": 0.3, "Cu 3d": 0.13, "Ga 4s": 0.077, "Ga 4p": 0.48}}, "ground_state": {"method": "r²SCAN", "program": "our DFT code", "energy_above_hull_meV_per_atom": 81, "magnetic_order": "none"}, "repeats": [{"of": "the analysis of the shells", "report": ["Our own script projected VASP's r²SCAN states of our DFT code's structure on free atoms' orbitals, made orthogonal by Löwdin's method, so counts and shares are approximate.", "Filled states per atom, of the shells that this analysis covers, with their centre, and in brackets their mean energies around the 10% and the 90% mark: Pt 5d, 9.2 electrons at −3.31 eV (−4.70 to −1.38); Cu 3d, 9.8 electrons at −2.48 eV (−4.00 to −1.22); Ga 4s, 1.4 electrons at −6.55 eV (−8.54 to −1.15); Ga 4p, 2.2 electrons at −3.70 eV (−5.77 to −0.50).", "Energies are from the Fermi level, and states are counted down to −12 eV, or −17 for Ga 4s and Ga 4p. A shell may have gaps between its marks, and a little weight in a distant band can pull either one far out."]}, {"of": "the analysis of the Fermi level", "report": ["Our own script projected VASP's r²SCAN states of our DFT code's structure on free atoms' orbitals, made orthogonal by Löwdin's method, so counts and shares are approximate.", "States at the Fermi level, per eV and per atom of each element: Sr 4d 0.331, Pt 5d 0.294, Cu 3d 0.126, Ga 4s 0.077 and Ga 4p 0.478. So the states there are 17% Sr 4d, 30% Pt 5d, 6% Cu 3d, 4% Ga 4s, 24% Ga 4p and 19% in other orbitals. The d shell of Sr is wide enough to take in part of its neighbours' states, so its share can be too high.", "All the states, of both spins, per eV and atom: 0.393 at the Fermi level. Below it they average 0.387 over 0.3 eV and 0.700 over 1.5 eV, and above it 0.400 and 0.421.", "Within 1.5 eV of the Fermi level, and averaged over about 0.1 eV, that density is highest (1.54) at −1.15 eV, and stays above half of that from −1.28 to −0.98 eV. It is lowest (0.36) at −0.50 eV."]}], "notes_on_the_results": {"notes": ["Within 1.5 eV of the Fermi level the density of states, per eV and atom and averaged over about 0.1 eV, is highest (1.53) at −1.15 eV. It stays above half of that from −1.28 to −0.93 eV. Within 1.5 eV of the Fermi level it is lowest (0.36) at −0.50 eV."]}, "run_times": {"this_property": ["Our DFT code, r²SCAN single point with density of states, 2 runs (5 atoms, 9×9×9 k-mesh, 17×17×17 k-mesh for the density of states): 1.9 min each on 4 vCPUs (Intel Xeon).", "Of these, the runs added for the analysis of the shells (methods run: r²SCAN) used 7.5 vCPU-minutes.", "Of these, the runs added for the analysis of the Fermi level (methods run: r²SCAN) used 7.7 vCPU-minutes.", "A calculation may also rest on runs that weren't added for it."]}}